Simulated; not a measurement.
{"formula": "Sr2SnAsP", "space_group": "P2_1/m", "property": "band gap", "method": {"name": "HSE06, without phonons or spin–orbit coupling, but for the values that name the coupling", "program": "dft", "known_error": "In our tests on 27 semiconductors to which it gave under 1 eV, HSE06 missed the measured gap by 0.2 eV on average."}, "notes": ["HSE06's band edges were sought on its k-mesh, at points where the ground state's bands lie at or near their edges, and where its own levels pointed to a narrower gap. So a place that symmetry doesn't fix is usually taken from those bands, and is only rough.", "The change that spin–orbit coupling makes to the gap is from HSE06 made self-consistent with it.", "Coordinates of k are in the reciprocal axes of the conventional cell."], "values": {"band_gap_eV": 0.78, "gap_type": "indirect", "valence_top_at": "zone-boundary point k = (0.5, 0, −0.5)", "conduction_bottom_at": "zone-boundary point k = (0.5, 0, 0)", "least_direct_gap_eV": 1.08, "least_direct_gap_at": "near k = (0.52, 0, −0.24)", "band_gap_with_spin_orbit_eV": 0.77, "least_direct_gap_with_spin_orbit_eV": 1.07}, "structure": {"cell": {"a": 6.763, "b": 4.283, "c": 10.916, "beta": 106.29}, "sites": [["Sr", "2e", 0.1838, 0.25, 0.3844], ["Sr", "2e", 0.7771, 0.25, 0.0197], ["Sn", "2e", 0.334, 0.25, 0.7642], ["As", "2e", 0.6866, 0.25, 0.391], ["P", "2e", 0.977, 0.25, 0.8144]], "relaxed_in": "r²SCAN+rVV10", "starting_structure": "a calculated one from the Alexandria database"}, "ground_state": {"method": "r²SCAN+rVV10", "program": "dft", "energy_above_hull_meV_per_atom": 85, "band_gap_eV": 0.54, "band_gap_with_spin_orbit_eV": 0.54, "magnetic_order": "none"}, "notes_on_the_results": {"notes": ["At their nearest, the two edges' k-points lie 0.30 Å⁻¹ apart."]}, "run_times": {"this_property": ["HSE06 single point with band energies, 2 runs (10 atoms, bands at 3 k-points): 11 s (12 k-points) and 19 s (48 k-points) on 16 vCPUs (AMD EPYC).", "HSE06+SOC single point with band energies (10 atoms, 12 k-points, bands at 3 k-points): 55 s on 16 vCPUs (AMD EPYC).", "Together these used 23 vCPU-minutes."]}}